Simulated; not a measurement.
{"formula": "MgHfTi", "space_group": "Cmcm", "property": "relaxed structure and formation energy", "method": {"name": "r²SCAN", "program": "dft", "known_error": "On alloys and other crystals with few anions or none in our tests, it missed measured formation enthalpies by 0.05 eV per atom and volumes by 1.5% on average. Its competing phases and elements may have used any of our builds. Put on one zero, their energies agreed within 0.13 meV per atom in nine of ten, but about one magnetic run in fifty ended in another state."}, "notes": ["A learned potential took the relaxation's first steps, and DFT finished it. No distortion of lower symmetry was looked for, except any that an order of spins or orbitals brings, so the crystal may be unstable against one.", "The values with spin–orbit coupling rest on a further run, with no atom moved. All the others leave it out.", "The hull is built from a list of measured and predicted phases of these elements, in the same method. Most of those were relaxed by a learned potential and then loosely by DFT, which in a few left the potential's cell as it was.", "In our tests the cohesive energies of 22 transition metals missed by 0.4 eV per atom on average, and a compound carries its elements' errors in proportion.", "The states at the Fermi level are averaged over about 0.1 eV.", "The formation energy is relative to hcp Mg, hcp Hf and ω-Ti (lower in r²SCAN than its usual form).", "Our list of phases has no other structure of this formula, so none was compared."], "values": {"formation_energy_eV_per_atom": 0.074, "energy_above_hull_meV_per_atom": 85, "cohesive_energy_eV_per_atom": 4.18, "band_gap_eV": 0.0, "states_at_fermi_level_per_eV_per_atom": 0.66, "unenhanced_sommerfeld_coefficient_mJ_per_K2_per_mol_of_atoms": 1.55, "density_g_per_cm3": 6.74, "volume_Å3_per_atom": 20.58, "magnetic_order": "none", "formation_energy_with_spin_orbit_eV_per_atom": 0.073, "band_gap_with_spin_orbit_eV": 0.0, "states_at_fermi_level_with_spin_orbit_per_eV_per_atom": 0.66, "dimensions_of_bonding": 3, "is_polar": false, "nearest_neighbours_Å": {"Ti–Ti": 2.64, "Hf–Ti": 2.92, "Mg–Ti": 2.99}, "neighbours": {"Mg": "1 Ti at 2.99 Å, 6 Mg (2 at 3.01 and 4 at 3.19 Å) and 5 Hf (1 at 3.22 and 4 at 3.26 Å) [cuboctahedron]", "Hf": "6 Ti (2 at 2.92 and 4 at 3.09 Å), 2 Hf at 3.01 Å and 5 Mg (1 at 3.22 and 4 at 3.26 Å)", "Ti": "4 Ti (2 at 2.64 and 2 at 3.01 Å), 6 Hf (2 at 2.92 and 4 at 3.09 Å) and 1 Mg at 2.99 Å"}, "lowest_mixture_of_other_formulas": [{"formula": "HfTi2", "space_group": "P6/mmm", "share_of_atoms": 0.5, "formation_energy_eV_per_atom": -0.017, "structure_is_from": "OQMD"}, {"formula": "MgHf", "space_group": "P4/nmm", "share_of_atoms": 0.333, "formation_energy_eV_per_atom": -0.007, "structure_is_from": "Alexandria"}, {"formula": "Mg", "share_of_atoms": 0.167}], "energy_above_that_mixture_meV_per_atom": 85}, "structure": {"cell": {"a": 3.006, "b": 17.433, "c": 4.713}, "sites": [["Mg", "4c", 0, 0.2057, 0.25], ["Hf", "4c", 0, 0.3902, 0.25], ["Ti", "4c", 0, 0.034, 0.25]], "relaxed_in": "r²SCAN", "before_relaxation": {"source": "a calculated one from the Alexandria database", "space_group": "Cmcm", "cell": {"a": 3.01, "b": 17.485, "c": 4.715}, "sites": [["Mg", "4c", 0, 0.2058, 0.25], ["Hf", "4c", 0, 0.3898, 0.25], ["Ti", "4c", 0, 0.0334, 0.25]]}}, "notes_on_the_results": {"notes": ["No lower state came from starting with parallel or opposed spins."]}, "run_times": {"relaxation_and_ground_state": ["The learned potential PET-MAD, first guess at the structure, which DFT may not use (6 atoms): 10 s on 4 vCPUs (AMD EPYC).", "r²SCAN single point, 8 runs (6 atoms): from 13 s (336 k-points, light settings) to 49 s (336 k-points, spin-polarised, light settings) on 4 vCPUs (Intel Xeon), summing to 3.6 min.", "r²SCAN single point, 4 runs (12 atoms, spin-polarised, light settings): from 15 s (168 k-points) to 48 s (192 k-points) on 16 vCPUs (Intel Xeon), summing to 2.0 min.", "r²SCAN relaxation (6 atoms, 336 k-points, 6 steps): 30 s on 4 vCPUs (Intel Xeon).", "r²SCAN single point with band energies (6 atoms, 400 k-points, bands at 319 k-points): 8 s on 16 vCPUs (Intel Xeon).", "r²SCAN single point with density of states (6 atoms, 200 k-points, 1,600-point k-mesh for the density of states): 25 s on 4 vCPUs (Intel Xeon).", "r²SCAN+SOC single point with density of states (6 atoms, 200 k-points, 1,600-point k-mesh for the density of states): 32 s on 16 vCPUs (Intel Xeon).", "Together these used 61 vCPU-minutes."]}}